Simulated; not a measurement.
{"formula": "MgSiP2", "space_group": "I-42d", "property": "point defect", "of": {"defect": "Si vacancy"}, "method": {"name": "r²SCAN supercell at one k-point, searched from several starting structures in PBEsol, corrected for its size, and set against HSE06's band edges", "program": "VASP 6.6.1, with our DFT code for the band edges and the permittivity, and pydefect 0.10.1 for the correction", "known_error": "This sort of defect wasn't checked systematically, but donors' levels deeper than 0.1 eV were 0.4 eV from measured ones on average, and anion vacancies' 0.6 eV; formation energies were 0.5 eV off for Schottky and Frenkel pairs, nearly all in halides, and a like calculation of neutral oxygen vacancies was 0.8 eV off."}, "notes": ["Charges from +4 to −4 were calculated, in a supercell of 48 atoms whose images lie 10.4 Å apart. There, at one mean-value k-point, away from Γ, VASP relaxed 57 defect structures with PBEsol, and then, with r²SCAN, the best at each charge that the defect held. A relaxation stops, often at its first step in the second functional, once it is predicted to gain under 4 meV more in the first or 8 meV in the second, and that gain is counted. One that runs out of steps may have up to 50 meV left. The size correction (after Kumagai and Oba) uses a static permittivity of 10.0 to 10.4 by axis.", "At a charge of −2 or above, the vacancy's holes can bond the anions around it in many ways. So further starting structures brought those anions together, or moved one towards the empty site. The most promising new structures, if any, were also relaxed in r²SCAN, and count where it finds them clearly lower. A still lower one isn't ruled out.", "The remaining notes are on the crystal's structure and ground state.", "The gap in r²SCAN is typically 20 to 30% too narrow, by our tests."], "caution": "Some of these results are doubtful; see the notes after them.", "values": {"host_band_gap_eV": 2.0, "stable_charges": [2, 1, 0], "transition_levels": [{"charges": "+2/+1", "above_valence_band_eV": 0.81, "below_conduction_band_eV": 1.19}, {"charges": "+1/0", "above_valence_band_eV": 0.98, "below_conduction_band_eV": 1.02}], "formation_energy_with_fermi_level_at_valence_band_top_eV": {"+3": 1.25, "+2": 0.87, "+1": 1.68, "0": 2.66, "-1": 4.84, "-2": 6.81, "-3": 8.99, "-4": 11.3}, "formation_energy_with_fermi_level_in_mid_gap_eV": 2.66, "growth_for_these_energies": {"favours_the_defect": "most", "chemical_potentials_from_elements_at_0_K_eV": {"Si": -0.48}, "in_equilibrium_with": ["solid Mg₃P₂ from the Materials Project", "solid MgP₄ from the Materials Project"]}, "opposite_growth": {"chemical_potentials_from_elements_at_0_K_eV": {"Si": 0.0}, "in_equilibrium_with": ["elemental Si"], "adds_to_formation_energy_eV": 0.49}, "unpaired_electrons": {"+2": 0, "+1": 1, "0": 0}, "capture_of_a_carrier": {"charge_before": 1, "captures": "electron", "zero_phonon_line_eV": 1.02, "relaxation_energy_eV": 0.63, "mean_phonon_energy_meV": 26, "huang_rhys_factor": 24.0, "classical_barrier_to_nonradiative_capture_eV": 0.06, "emission_peak_if_radiative_eV": null, "emission_width_at_300_K_eV": null}}, "structure": {"cell": {"a": 5.722, "c": 10.192}, "sites": [["Mg", "4a", 0, 0, 0], ["Si", "4b", 0, 0, 0.5], ["P", "8d", 0.2927, 0.25, 0.125]], "relaxed_in": "r²SCAN", "starting_structure": "a calculated one from the Open Quantum Materials Database"}, "ground_state": {"method": "r²SCAN", "program": "our DFT code", "energy_above_hull_meV_per_atom": 0, "magnetic_order": "none"}, "notes_on_the_results": {"notes": ["Aligned by the mean electrostatic potential, HSE06's valence-band top lies 0.31 eV below r²SCAN's, and its conduction-band bottom 0.06 eV above r²SCAN's, whose gap is 1.62 eV with the supercell's settings. Unless it is said below, a deep level stays put while those edges move, so its depth changes by that edge's shift.", "No negative state was found to be stable in the gap (though the crossing (0/−2) lies only 0.08 eV inside the conduction band).", "At a charge of 0, one P atom nearby moves 2.2 Å, into the empty site, and then has 3 P at 2.21 to 2.24 Å. At a charge of +1, with one unpaired electron and 46% of the atoms' spin on one Si, one P atom nearby moves 2.2 Å, into the empty site, and then has 3 P at 2.22 Å. At a charge of +2, one P atom nearby moves 2.2 Å, into the empty site, and then has 3 P at 2.22 Å.", "At a charge of −2 it or the atoms near it can rearrange, but the best such structure that was found misses being stable by 0.15 eV where it comes nearest: one P atom nearby moves 1.8 Å towards the site, and then has 2 P at 2.19 to 2.23 Å and 1 Mg at 2.62 Å.", "At a charge of +1 the defect can capture an electron from the conduction-band bottom, which frees 1.02 eV. The atoms then move, by 3.6 amu^½ Å in mass-weighted distance, and give 0.63 eV to phonons, so the emission peaks at 0.39 eV. Of that relaxation, 0.05 eV is the correction for the cell's size, mostly for the ions' polarisation beyond it. The motion and its forces are only those within the cell. By the forces that set off that motion, the phonons' mean energy is 26 meV, and so the Huang–Rhys factor is 24. That makes the band 0.30 eV wide at half its height in the cold, and 0.44 eV at 300 K. The two states' parabolas cross 0.06 eV up, which is the classical barrier to capture without light. Any error in HSE06's gap passes into these energies. Stiff modes rule the phonons' mean energy, so the Huang–Rhys factor is a lower bound. By these energies so much of what the capture frees goes to phonons that it would hardly give light, so its peak and width are only for information. In our tests in GaN, this method's emission peaks were 0.15 to 0.9 eV too low.", "With the Fermi level at the valence-band top, the formation energy is 1.94 eV at a charge of +4. By these runs that charge is never stable, and in a larger cell the defect may not keep it.", "The size correction reaches 3.5 eV, so the energy at a charge of −3 and −4 is less sure. The charge +1 is stable by only 0.09 eV, which is within this method's error, so it may not be stable at all. At a charge of 0, +1 and +2 it has in effect become P on Si's site beside a vacancy of P. No barrier to that change was calculated, so a plain vacancy may persist, with other levels. Only the nearest neighbours are listed, so longer bonds may be left out."]}, "run_times": {"this_property": ["Our DFT code, r²SCAN single point (8 atoms, 75 k-points): 5 s on 4 vCPUs (AMD EPYC).", "Our DFT code, HSE06 single point with band energies (8 atoms, 75 k-points, bands at 4 k-points): 31 s on 16 vCPUs (AMD EPYC).", "Our DFT code, r²SCAN single point with band energies (8 atoms, 5×5×5 k-mesh, bands at 4 k-points): 7 s on 4 vCPUs (AMD EPYC).", "Our DFT code, r²SCAN DFPT Γ-point phonons, permittivity and Born charges with their ground state (8 atoms, 5×5×5 k-mesh, further k-points of its own for the field's response): 1.8 min on 4 vCPUs (Intel Xeon).", "pydefect, finite-size charge corrections, 65 runs: 2 to 4 s each on 4 vCPUs, summing to 2.6 min.", "Its runs, timed or not, include those on the perfect crystal, and any on an element, but not those behind its hull of competing phases."]}}